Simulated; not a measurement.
{"formula": "Bi3In5S12", "space_group": "C2/m", "property": "electric field gradients and quadrupole couplings", "method": {"name": "r²SCAN", "program": "dft", "known_error": "In our tests on 74 crystals, 83 quadrupole couplings of various elements lay typically 10% from the measured ones, and within 25% four times in five, though small ones can be far off."}, "notes": ["The gradients are for atoms at rest. Vzz is the tensor's principal value of largest size. A coupling is the size of eQVzz/h, for the isotope's tabulated quadrupole moment Q (Stone, IAEA, INDC(NDS)-0833, 2021, and for Bi arXiv:2503.19488). A site's number counts its element's sites in the structure's order. The gradients are calculated with harder PAW data than usual, which can change the gradients at elements other than Bi by about a tenth.", "Spin–orbit coupling is left out, which can move the gradients at and beside Bi and In. In our tests it moved some heavy elements' by next to nothing, and Bi's in Bi₂Se₃ by over half.", "The remaining notes are on the crystal's structure and ground state.", "With spin–orbit coupling a gap in r²SCAN is usually too narrow, so it needn't be nearer the real one than the gap without."], "caution": "Some of these results are doubtful; see the notes after them.", "structure": {"cell": {"a": 33.42, "b": 3.893, "c": 14.465, "beta": 90.37}, "sites": [["Bi", "4i", 0.1344, 0, 0.4855], ["Bi", "4i", 0.3228, 0, 0.7698], ["Bi", "4i", 0.447, 0, 0.2903], ["In", "2a", 0, 0, 0], ["In", "2c", 0, 0, 0.5], ["In", "4i", 0.0699, 0, 0.22], ["In", "4i", 0.2179, 0, 0.9161], ["In", "4i", 0.3264, 0, 0.2799], ["In", "4i", 0.4022, 0, 0.0058], ["S", "4i", 0.0057, 0, 0.3186], ["S", "4i", 0.0621, 0, 0.9013], ["S", "4i", 0.1144, 0, 0.6816], ["S", "4i", 0.1251, 0, 0.1028], ["S", "4i", 0.1931, 0, 0.3483], ["S", "4i", 0.2217, 0, 0.7372], ["S", "4i", 0.2277, 0, 0.0902], ["S", "4i", 0.3185, 0, 0.459], ["S", "4i", 0.3376, 0, 0.1016], ["S", "4i", 0.397, 0, 0.6897], ["S", "4i", 0.4473, 0, 0.473], ["S", "4i", 0.4661, 0, 0.8947]], "relaxed_in": "r²SCAN", "starting_structure": "a calculated one from the Materials Project"}, "values": {"sites": {"Bi1": {"Vzz_1e21_V_per_m2": -19.6, "asymmetry": 0.91, "Vzz_axis": "at 48° to its shortest bond (to S)", "isotope": "209Bi", "quadrupole_coupling_size_MHz": 200, "highest_NQR_line_MHz": 30.9}, "Bi2": {"Vzz_1e21_V_per_m2": 28.6, "asymmetry": 0.51, "Vzz_axis": "at 76° to its shortest bond (to S)", "isotope": "209Bi", "quadrupole_coupling_size_MHz": 291, "highest_NQR_line_MHz": 47.6}, "Bi3": {"Vzz_1e21_V_per_m2": -23.3, "asymmetry": 0.08, "Vzz_axis": "towards a neighbouring S", "isotope": "209Bi", "quadrupole_coupling_size_MHz": 238, "highest_NQR_line_MHz": 39.7}, "In1": {"Vzz_1e21_V_per_m2": -16.5, "asymmetry": 0.06, "isotope": "115In", "quadrupole_coupling_size_MHz": 309, "highest_NQR_line_MHz": 51.4}, "In2": {"Vzz_1e21_V_per_m2": 3.62, "asymmetry": 0.19, "isotope": "115In", "quadrupole_coupling_size_MHz": 67.6, "highest_NQR_line_MHz": 11.2}, "In3": {"Vzz_1e21_V_per_m2": -9.21, "asymmetry": 0.51, "isotope": "115In", "quadrupole_coupling_size_MHz": 172, "highest_NQR_line_MHz": 28.0}, "In4": {"Vzz_1e21_V_per_m2": -9.33, "asymmetry": 0.22, "isotope": "115In", "quadrupole_coupling_size_MHz": 174, "highest_NQR_line_MHz": 28.9}, "In5": {"Vzz_1e21_V_per_m2": 6.28, "asymmetry": 0.23, "isotope": "115In", "quadrupole_coupling_size_MHz": 117, "highest_NQR_line_MHz": 19.5}, "In6": {"Vzz_1e21_V_per_m2": 2.38, "asymmetry": 0.43, "isotope": "115In", "quadrupole_coupling_size_MHz": 44.4, "highest_NQR_line_MHz": 7.29}, "S1": {"Vzz_1e21_V_per_m2": 4.16, "asymmetry": 0.8, "isotope": "33S", "quadrupole_coupling_size_MHz": 6.98, "highest_NQR_line_MHz": 3.85}, "S2": {"Vzz_1e21_V_per_m2": -3.75, "asymmetry": 0.87, "isotope": "33S", "quadrupole_coupling_size_MHz": 6.3, "highest_NQR_line_MHz": 3.53}, "S3": {"Vzz_1e21_V_per_m2": -4.5, "asymmetry": 0.07, "isotope": "33S", "quadrupole_coupling_size_MHz": 7.55, "highest_NQR_line_MHz": 3.78}, "S4": {"Vzz_1e21_V_per_m2": -2.55, "asymmetry": 0.7, "isotope": "33S", "quadrupole_coupling_size_MHz": 4.27, "highest_NQR_line_MHz": 2.31}, "S5": {"Vzz_1e21_V_per_m2": -8.21, "asymmetry": 0.09, "isotope": "33S", "quadrupole_coupling_size_MHz": 13.8, "highest_NQR_line_MHz": 6.9}, "S6": {"Vzz_1e21_V_per_m2": -3.71, "asymmetry": 0.45, "isotope": "33S", "quadrupole_coupling_size_MHz": 6.22, "highest_NQR_line_MHz": 3.21}, "S7": {"Vzz_1e21_V_per_m2": 3.0, "asymmetry": 0.45, "isotope": "33S", "quadrupole_coupling_size_MHz": 5.04, "highest_NQR_line_MHz": 2.6}, "S8": {"Vzz_1e21_V_per_m2": -8.87, "asymmetry": 0.22, "isotope": "33S", "quadrupole_coupling_size_MHz": 14.9, "highest_NQR_line_MHz": 7.5}, "S9": {"Vzz_1e21_V_per_m2": 4.51, "asymmetry": 0.76, "isotope": "33S", "quadrupole_coupling_size_MHz": 7.56, "highest_NQR_line_MHz": 4.13}, "S10": {"Vzz_1e21_V_per_m2": -3.31, "asymmetry": 0.55, "isotope": "33S", "quadrupole_coupling_size_MHz": 5.55, "highest_NQR_line_MHz": 2.91}, "S11": {"Vzz_1e21_V_per_m2": 5.65, "asymmetry": 0.84, "isotope": "33S", "quadrupole_coupling_size_MHz": 9.49, "highest_NQR_line_MHz": 5.27}, "S12": {"Vzz_1e21_V_per_m2": -3.86, "asymmetry": 0.33, "isotope": "33S", "quadrupole_coupling_size_MHz": 6.48, "highest_NQR_line_MHz": 3.3}}}, "ground_state": {"method": "r²SCAN", "program": "dft", "energy_above_hull_meV_per_atom": 10, "magnetic_order": "none"}, "notes_on_the_results": {"notes": ["By Löwdin's projections, Bi1's p orbital along the axis of Vzz holds 0.77 electrons, and the two across it 0.71 each on average; Bi2's p orbital along the axis of Vzz holds 0.66 electrons, and the two across it 0.74 each on average; Bi3's p orbital along the axis of Vzz holds 0.75 electrons, and the two across it 0.70 each on average. These counts move charge from anions to cations, so they compare only between sites with like neighbours, and to about 0.03 electron. In our tests an imbalance of under 0.2 electron followed the gradient poorly.", "Where the asymmetry is near 1, Vzz's sign and axis say little.", "The remaining notes are on the crystal's structure and ground state.", "The crystal's relaxation began in space group P1 with 40 atoms in the primitive cell, and ended within 0.03 Å of the higher symmetry of space group C2/m.", "The ground state's band edges weren't searched for again with spin–orbit coupling, so its gap with that may be too wide.", "Spin–orbit coupling narrows the gap in r²SCAN little, if at all. In our tests on such compounds of Pb, Bi or Po, that gap was typically 20 to 30% narrower than HSE06's, which may itself be too wide."]}, "run_times": {"this_property": ["r²SCAN single point with electric field gradients (40 atoms, 48 k-points, 800 eV cutoff): 6.1 min on 16 vCPUs (AMD EPYC).", "r²SCAN single point (40 atoms, 48 k-points): 1.8 min on 16 vCPUs (AMD EPYC).", "Together these used 2.1 vCPU-hours."]}}